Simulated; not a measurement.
{"formula": "Sr2GeS4", "space_group": "Pnma", "property": "orbital make-up of the electronic states", "method": {"name": "r²SCAN+rVV10, with Löwdin's projections of the states", "program": "our DFT code", "known_error": "In our tests on 61 crystals, our DFT code and VASP agreed within 0.05 eV on a centre and 1 point on a share nine times in ten, but another choice of orbitals often changes a share by 10 to 60% of itself, and typically moves a centre by 0.1 eV, or by 0.3 for an early metal's d and 0.7 for a metal's p."}, "notes": ["Our DFT code projects the states on free atoms' orbitals, made orthogonal by Löwdin's method, and our own script averages over energy, so counts and shares are approximate.", "A shell's centre is the mean energy of the middle 80% of its filled states, over all its element's atoms, and its marks are the means around their 10% and 90% points. Its count includes its share of the bonds, so a formally empty shell has one too.", "Energies are from the valence-band top, and states are counted down to −17 eV. A shell may have gaps between its marks, so its centre is a mean and needn't be a level. Weight in a distant band can pull a mark far out, and the centre too.", "The shares of the highest filled and the lowest empty state are means over any states that are degenerate with them. Those within 0.3 eV can differ, since a flatter band nearby can outweigh that state.", "The rest of the states lies in shells that aren't named, such as most elements' outer s, or in no orbital, as between the atoms. Most metals' empty p shells aren't projected on, so their neighbours' counts and shares take in part of that weight.", "The empty d shell of Sr is projected on for the shares, and not for the counts.", "The d shell of Sr is wide enough to take in part of the neighbours' states, so its weight in the filled states can be too high.", "The remaining notes are on the crystal's structure and ground state.", "The gap in r²SCAN+rVV10 is typically 20 to 30% too narrow, by our tests."], "caution": "The crystal's structure or ground state is in some doubt; see the notes after the results.", "values": {"filled_shells": {"Ge 4s": {"electrons_per_atom": 1.2, "centre_eV": -9.45, "lower_mark_eV": -13.0, "upper_mark_eV": -6.3}, "Ge 4p": {"electrons_per_atom": 2.2, "centre_eV": null, "lower_mark_eV": null, "upper_mark_eV": -2.8}, "S 3p": {"electrons_per_atom": 5.0, "centre_eV": -1.34, "lower_mark_eV": -3.8, "upper_mark_eV": -0.3}}, "shares_within_0.3_eV_of_the_valence_band_top_percent": {"S 3p": 94, "Sr 4d": 4, "the rest": 2}, "shares_within_0.3_eV_of_the_conduction_band_bottom_percent": {"Sr 4d": 33, "Ge 4s": 28, "S 3p": 27, "the rest": 12}, "shares_of_the_highest_filled_state_percent": {"S 3p": 98, "the rest": 1}, "shares_of_the_lowest_empty_state_percent": {"Sr 4d": 37, "Ge 4s": 26, "S 3p": 25, "the rest": 11}}, "structure": {"cell": {"a": 14.098, "b": 8.725, "c": 6.47}, "sites": [["Sr", "4a", 0, 0, 0], ["Sr", "4c", 0.223, 0.25, 0.4736], ["Ge", "4c", 0.4042, 0.25, 0.9071], ["S", "4c", 0.051, 0.25, 0.7221], ["S", "4c", 0.4089, 0.25, 0.247], ["S", "8d", 0.1706, 0.5491, 0.2709]], "relaxed_in": "r²SCAN+rVV10", "starting_structure": "a calculated one from the Open Quantum Materials Database"}, "ground_state": {"method": "r²SCAN+rVV10", "program": "our DFT code", "energy_above_hull_meV_per_atom": 23, "magnetic_order": "none"}, "notes_on_the_results": {"notes": ["Part of Ge 4p lies far down, among the s bands, which pull its lower mark down to −11.4 eV, and can pull its centre too, which comes out at −5.69 eV, so neither is given as a value.", "The remaining notes are on the crystal's structure and ground state.", "The crystal lies 23 meV per atom above another structure of this formula, one from the Materials Project in space group P2_1/m."]}, "run_times": {"this_property": ["Our DFT code, r²SCAN+rVV10 single point with density of states, 2 runs (28 atoms, 36 k-points, 252-point k-mesh for the density of states): 63 to 78 s each on 16 vCPUs (AMD EPYC).", "Of these, the runs added for the analysis of the shells (methods run: r²SCAN+rVV10) used 21 vCPU-minutes.", "Of these, the runs added for the analysis of the band edges (methods run: r²SCAN+rVV10) used 17 vCPU-minutes.", "A calculation may also rest on runs that weren't added for it."]}}